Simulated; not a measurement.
{"title": "Br• breaking the Si–Si dimer bond of (*Si)₂(*SiI)SiI, on Si(100)-(2×1), with one I on each dimer atom", "sort": "a radical's attack on a dimer bond", "process": "chemical etching, by neutral molecules or atoms in a vacuum, with no ions, light or solvent", "equation": "(*Si)₂(*SiI)SiI + Br(g) → (*Si)₂SiIBr + *SiI•", "notation": "A star marks an atom that is bound to the rest of the solid, a dot a dangling bond, and (g) one molecule or atom in the gas.", "surface": "Si(100)-(2×1), with one I on each dimer atom. It was made from the H-ended face, with I in place of each H.", "molecules": ["Br, bromine atom"], "series": [{"series": "A radical breaks one of a surface atom's bonds (the surface: Si(100)-(2×1), with one I on each dimer atom; the site: 1; the bond: to *SiI (a dimer bond); the atom's end groups: I; the atom's bonds to the solid: 3; the atom that the radical attacks: the reacting one)", "what_changes": "the etchant", "here": "Br"}, {"series": "A radical breaks one of a surface atom's bonds (the etchant: Br; the atom's end groups: I; the atom's bonds to the solid: 3; the atom that the radical attacks: the reacting one; the kind of bond: one to the solid)", "what_changes": "the surface and its site", "here": "Si(100)-(2×1), with one I on each dimer atom; site 1; (*Si)₂(*SiI)SiI; bond to *SiI (a dimer bond)"}], "method": {"slab": "The slab was cut from the bulk crystal, with 7 atomic layers and an H-capped back. The lowest 2 layers and their H are held. For this record DFT relaxed all but the 32 held atoms of the slab's 80 (Si₅₆H₁₆I₈), in a periodic cell of 10.87 by 10.87 Å at 90° (1.18 nm²) that is 27.5 Å high.", "dft": "Plane-wave PAW DFT, with a cutoff of 510 eV (around which the plane waves fade out), a 2×2 mesh of k-points shifted from Γ by 0.5 and 0.5 of a step, Gaussian smearing of 0.01 eV and a dipole correction. Each gas is one molecule in a box, at the same cutoff. Structures were converged on r²SCAN+rVV10's own forces, to 0.03 eV/Å unless a doubt says otherwise, by our optimiser, in which a learned potential only chooses the next point. Each energy is then a single point with a search for lower electronic states, magnetic ones included. The values in HSE06-D3(BJ), rev-vdW-DF2 and RPBE are such single points on r²SCAN+rVV10's structures, and not those methods' own minima or saddles. RPBE has no dispersion term, so can put a state that dispersion binds, as it does a large adsorbed molecule, far too high.", "search": "Paths were searched with the potential PET-MAD (PET-MAD-S 1.6, learned from r²SCAN without spin), with D3(BJ) added. From 1 choice of reacting atoms it relaxed 286 poses with the bonds half made, tried to climb from 4 of them to saddles, and drove the bonds from 30 other starts, and found 19 paths, repeats included. 3 of the lowest paths were then tried in DFT. The record gives one that runs downhill from the gas if there is one, and otherwise the lowest, preferring those without side reactions. Each saddle has a negative curvature in DFT, and was followed down on both sides. A lower path, or another reaction altogether, may exist. Any barrier between the gas and the path's start wasn't searched for in DFT. Beside those counts, a second search from 25 new starts, with another learned potential, offered DFT one further path. Paths that begin after some other reaction were refused. The lowest product was also sought by a second search, from new starts. Products with no other broken bond were also sought from every side of the bond. In a further try DFT led the etchant to the bond along 5 open lines, which PET-MAD had helped to choose. On a line, one of the etchant's atoms was held near points 0.2 Å apart while the rest relaxed roughly, and was then let go. Saddles were sought freely from the humps of any line that ended as asked. Of 5 starts, 2 gave the step's new bonds with no other change, and 3 took the etchant to another atom or bond. DFT then repeated 2 refused starts, from this try or the earlier searches, with the same step at any atom that is equivalent by symmetry now counting. That gave no sound path that is over 0.1 eV lower.", "clusters": "A value “on a cluster” is the slab's in HSE06-D3(BJ), plus the named method's less HSE06-D3(BJ)'s on H12BrI2Si9, which is cut from each structure around the reacting atoms, with H on its 12 cut bonds. A gas is its own cluster. Those runs are the DFT code's, all-electron and scalar-relativistic, with the functionals in x2c-TZVPPall with added diffuse functions, and with no counterpoise correction. Whatever the cluster leaves out, such as most of a molecule's binding by dispersion, stays the hybrid's. As a test of the cut, the change from r²SCAN+rVV10 to HSE06-D3(BJ) in the barrier differs by 0.17 eV between cluster and slab, or 16% of that value.", "zero_point_terms": "They are harmonic, from the vibrations of 10 atoms at and around the reacting bonds, with all the others held.", "warnings": "The optimiser's points go through the program's interface for dynamics, which can warn of a trajectory's energy whenever the search jumps to an unrelated structure. A real change of electronic state at a given structure shows against its single point, and is then listed as a doubt."}, "known_errors": ["For five abstractions of H from silanes and germane by H or Br atoms in the gas, whose measured activation energies are 0.03 to 0.22 eV, r²SCAN+rVV10 and HSE06-D3(BJ) gave no barrier, and CCSD(T) on r²SCAN+rVV10's paths was 67% too low, so all missed our mark. The highest step of one atom's removal didn't predict the measured activation energies of eight whole etches of Si and SiO₂, and missed our mark. Three of those, all by halogens or their atoms, had a stage for which no path to a stable product was found, and the other five were off by 0.8 eV on average (about 80%).", "In a random 44 steps with a whole barrier, a harder search from another seed moved that by a mean 0.04 eV (3%), and lowered no highest saddle by over 0.05 eV, but in two it found only a barrier 0.3 or 0.5 eV (5 or 48%) higher. Of eight with a partial or stray path, it lowered one by 1.05 eV (75% of those barriers' mean). Of 11 with no barrier, it gave a saddle in one. ", "Energies are electronic ones, extrapolated to no smearing, with no zero-point, thermal or entropy terms and no spin–orbit coupling. They hold for this slab and coverage, and the slab's size wasn't varied for this case.", "A radical's barrier depends on the side from which it comes, and even a harder search can miss the best side. "], "doubts": ["Semilocal DFT spreads an unpaired electron too widely, which usually lowers a radical's barriers, and can remove them.", "Spin–orbit coupling is left out. It lowers a free halogen atom more than a bound one, so energies from the gas are too low, slightly for Cl and most for I.", "This face is ideally flat, whereas an etched wafer is rougher.", "Some of these results are doubtful; see the notes after them."], "reacting_bonds": {"mechanism_searched": "The radical binds to the reacting Si atom, and the bond parts. An attack on the bond's other atom is another step.", "site_and_mechanism": "directly", "bonds_to_form": ["Si49–Br81"], "bonds_to_break": ["Si49–Si52"]}, "outcome": "Two saddles were found on the path.", "values": [{"quantity": "barrier", "definition": "The energy of saddle 2 less that of the path's start. It's the path's largest rise from a minimum to a later saddle. Another of the path's saddles or minima, which is less sure or has reacted further, would give 1.11 eV in ωB97M-V on a cluster.", "eV": {"r²SCAN+rVV10": 1.08, "HSE06-D3(BJ)": 0.89, "rev-vdW-DF2": 0.99, "RPBE": 1.55, "ωB97M-V on a cluster": 0.87}, "agreement": "The slab's 3 methods with dispersion span 0.19 eV, or 18% of r²SCAN+rVV10's value.", "zero_point_term_to_add_eV": {"r²SCAN+rVV10": 0.0}}, {"quantity": "saddle's energy from the gas", "definition": "The energy of saddle 2 less that of the reactants apart. It's negative where the saddle lies below the gas's level. Another of the path's saddles or minima, which is less sure or has reacted further, would give 0.71 eV in ωB97M-V on a cluster.", "eV": {"r²SCAN+rVV10": 0.32, "HSE06-D3(BJ)": 0.22, "rev-vdW-DF2": 0.14, "RPBE": 1.03, "ωB97M-V on a cluster": 0.47}, "agreement": "The slab's 3 methods with dispersion agree on the sign, and span 0.18 eV, or 56% of r²SCAN+rVV10's value. RPBE, without dispersion, has the same sign as r²SCAN+rVV10.", "zero_point_term_to_add_eV": {"r²SCAN+rVV10": 0.01}}, {"quantity": "reverse barrier", "definition": "The energy of saddle 1 less that of intermediate 1. It's the largest such rise on the way back from the path's end.", "eV": {"r²SCAN+rVV10": 0.27, "HSE06-D3(BJ)": 0.26, "rev-vdW-DF2": 0.29, "RPBE": 0.21, "ωB97M-V on a cluster": null}, "agreement": "The slab's 3 methods with dispersion span 0.03 eV, or 11% of r²SCAN+rVV10's value.", "zero_point_term_to_add_eV": {"r²SCAN+rVV10": -0.01}}, {"quantity": "largest rise", "definition": "Each method's own largest rise from one state to a later one, between the reactants and the products, among the states that it calculated. In r²SCAN+rVV10 it's from the path's start to saddle 2.", "eV": {"r²SCAN+rVV10": 1.08, "HSE06-D3(BJ)": 0.89, "rev-vdW-DF2": 0.99, "RPBE": 1.63, "ωB97M-V on a cluster": 1.11}, "agreement": "The slab's 3 methods with dispersion span 0.19 eV, or 18% of r²SCAN+rVV10's value.", "zero_point_term_to_add_eV": {"r²SCAN+rVV10": 0.0}}, {"quantity": "adsorption energy", "definition": "The energy of the path's start less that of the reactants apart. It's negative where the gas binds, before it reacts. Only places near the reacting sites were searched.", "eV": {"r²SCAN+rVV10": -0.75, "HSE06-D3(BJ)": -0.67, "rev-vdW-DF2": -0.85, "RPBE": -0.52, "ωB97M-V on a cluster": -0.4}, "agreement": "The slab's 3 methods with dispersion agree on the sign, and span 0.18 eV, or 24% of r²SCAN+rVV10's value. RPBE, without dispersion, has the same sign as r²SCAN+rVV10.", "zero_point_term_to_add_eV": {"r²SCAN+rVV10": 0.01}}, {"quantity": "reaction energy", "definition": "The energy of the path's end less that of the reactants apart. It's negative where the step releases energy. The product is the minimum in which this path ends, and may not be the lowest.", "eV": {"r²SCAN+rVV10": 0.23, "HSE06-D3(BJ)": 0.13, "rev-vdW-DF2": 0.08, "RPBE": 1.1, "ωB97M-V on a cluster": 0.34}, "agreement": "The slab's 3 methods with dispersion agree on the sign, and span 0.15 eV, or 65% of r²SCAN+rVV10's value. RPBE, without dispersion, has the same sign as r²SCAN+rVV10.", "zero_point_term_to_add_eV": {"r²SCAN+rVV10": 0.01}}, {"quantity": "reaction energy to the lowest product found", "definition": "The same equation's energy, to the lowest product of a separate search over sites and conformers, which a learned potential proposed and DFT relaxed. No path to that product was calculated. This case's series take this value. Its route or site: directly. In it Si49 is bonded to Br81, Si41, Si48 and I73; Si52 is bonded to Si43, Si44, I76 and I73; Br81 is bonded to Si49. The lowest product also has Si52–I73 formed, which its energy includes. In the lowest product I73 bridges Si49 and Si52, which the equation doesn't show.", "eV": {"r²SCAN+rVV10": 0.05, "HSE06-D3(BJ)": 0.0, "rev-vdW-DF2": -0.13, "RPBE": 0.9}, "agreement": "The slab's 3 methods with dispersion disagree on the sign, and span 0.18 eV. RPBE, without dispersion, has the same sign as r²SCAN+rVV10."}], "rate_constants": {"about": "log₁₀ of rates in s⁻¹ over one saddle at one site, by harmonic transition-state theory. Each takes its method's energies, and r²SCAN+rVV10's quantum vibrations of the atoms that the zero-point terms cover, with those under 50 cm⁻¹ raised to that. The spread is that of the methods with dispersion. It isn't the whole error, since tunnelling, other paths, anharmonic motion and the other atoms' entropy are left out. None is given where a barrier is too low for the theory, or from a molecule that the method binds by under 3kT. They haven't been checked against measurements, and aren't rates of growth or etching.", "tables": [{"of": "From the gas over saddle 2. It's for a free site and an ideal gas at 1 Torr, and holds while adsorbed molecules mostly desorb again. None is given where they would mostly fill the site.", "rates": [{"celsius": 25, "log10_per_second": {"r²SCAN+rVV10": null, "HSE06-D3(BJ)": null, "rev-vdW-DF2": null, "RPBE": null, "ωB97M-V on a cluster": -4.9}}, {"celsius": 250, "log10_per_second": {"r²SCAN+rVV10": 0.0, "HSE06-D3(BJ)": 1.0, "rev-vdW-DF2": 1.7, "RPBE": -6.8, "ωB97M-V on a cluster": -1.4}, "spread_in_decades": 3.1}, {"celsius": 600, "log10_per_second": {"r²SCAN+rVV10": 1.4, "HSE06-D3(BJ)": 1.9, "rev-vdW-DF2": 2.4, "RPBE": -2.7, "ωB97M-V on a cluster": 0.5}, "spread_in_decades": 1.9}]}, {"of": "From the path's start over saddle 2. The molecule can desorb instead, so this doesn't rank gases by how readily they react.", "rates": [{"celsius": 25, "log10_per_second": {"r²SCAN+rVV10": -6.5, "HSE06-D3(BJ)": -3.4, "rev-vdW-DF2": -5.1, "RPBE": -14.6, "ωB97M-V on a cluster": -3.0}, "spread_in_decades": 3.5}, {"celsius": 250, "log10_per_second": {"r²SCAN+rVV10": 1.3, "HSE06-D3(BJ)": 3.1, "rev-vdW-DF2": 2.1, "RPBE": -3.3, "ωB97M-V on a cluster": 3.3}, "spread_in_decades": 2.0}, {"celsius": 600, "log10_per_second": {"r²SCAN+rVV10": 5.4, "HSE06-D3(BJ)": 6.5, "rev-vdW-DF2": 5.9, "RPBE": 2.7, "ωB97M-V on a cluster": 6.6}, "spread_in_decades": 1.2}]}, {"of": "Backwards from intermediate 1 over saddle 1.", "rates": [{"celsius": 25, "log10_per_second": {"r²SCAN+rVV10": 8.3, "HSE06-D3(BJ)": 8.6, "rev-vdW-DF2": 8.0, "RPBE": 9.3}, "spread_in_decades": 0.6}, {"celsius": 250, "log10_per_second": {"r²SCAN+rVV10": 10.3, "HSE06-D3(BJ)": 10.4, "rev-vdW-DF2": 10.1, "RPBE": 10.8}, "spread_in_decades": 0.3}, {"celsius": 600, "log10_per_second": {"r²SCAN+rVV10": 11.3, "HSE06-D3(BJ)": 11.4, "rev-vdW-DF2": 11.2, "RPBE": 11.7}, "spread_in_decades": 0.2}]}]}, "notes": ["The first search's path had its top at +0.38 eV from the reactants apart in r²SCAN+rVV10, and a saddle at which none of the step's bonds was clearly changing. So the search was repeated from another seed. This record gives the second path. The first's end, which may have reacted further, lies at -0.05 eV.", "HSE06-D3(BJ)'s values, and those on a cluster that build on them, are less sure, since the program warned of saddle 1 and intermediate 1 (dispersion reference change).", "ωB97M-V on a cluster gave no energy for intermediate 1. A closed shell or a doublet on the cluster can't stand for the slab's spin."], "states": {"about": "All of these are r²SCAN+rVV10's, unless a key names another method. An atom's number is its place in the cell, and a bonded neighbour is any atom within about 1.3 times the sum of the covalent radii, which at a saddle can be a mere contact. Energies count from the surface before the step, with any arriving gas far away. An imaginary wavenumber is from DFT's curvature along a direction that the optimiser's model gave, so its size is a lower limit. Bader's charges are left out where their basins were doubtful, and on a slab with covalent bonds between like atoms, where their signs can mislead. Löwdin's are on another scale, and are too positive by the electrons that their orbitals miss, as their mean shows. Atoms' moments are Hirshfeld's. A slab's gap and edges are those of the whole thin slab at its k-points, surface states and underside included, so they aren't the material's own. Those points omit Γ, so they can overstate even the slab's gap, and serve only to compare states. The dipole is the whole cell's, and is positive where its positive end is on top.", "in_order": [{"state": "the surface before the step", "is": "a minimum", "lengths_Å": {"Si49–Si52": 2.41}, "bonded_neighbours_Å": {"Si49": "Si48 2.33, Si41 2.33, Si52 2.41, I73 2.45", "Si52": "Si44 2.38, Si43 2.38, Si49 2.41, I76 2.46"}, "loewdin_charges_e": {"Si49": 0.17, "Si52": 0.17, "mean of all atoms": 0.04}, "gap_eV": {"r²SCAN+rVV10": 1.4, "HSE06-D3(BJ)": 1.84}, "band_edges_from_the_vacuum_eV": {"r²SCAN+rVV10": {"highest_filled": -5.54, "lowest_empty": -4.14}, "HSE06-D3(BJ)": {"highest_filled": -5.84, "lowest_empty": -4.0}}, "dipole_e_Å": -0.29}, {"state": "the arriving gas", "is": "an atom of Br", "bonded_neighbours_Å": {"Br81": "none"}, "loewdin_charges_e": {"Br81": 0.01, "mean of all atoms": 0.01}, "moments_muB": {"molecule": 1.0, "Br81": 1.0}}, {"state": "the path's start", "is": "a minimum", "energy_eV": -0.75, "lengths_Å": {"Si49–Br81": 5.13, "Si49–Si52": 2.43}, "bonded_neighbours_Å": {"Si49": "Si41 2.37, Si48 2.37, Si52 2.43, I73 2.52", "Si52": "Si44 2.33, Si43 2.33, Si49 2.43, I76 2.45", "Br81": "I73 2.87"}, "loewdin_charges_e": {"Si49": 0.13, "Si52": 0.18, "Br81": -0.3, "mean of all atoms": 0.04}, "moments_muB": {"cell": 1.0, "Br81": 0.5, "I73": 0.29}, "gap_eV": {"r²SCAN+rVV10": 0.53, "HSE06-D3(BJ)": 1.05}, "dipole_e_Å": -0.68, "other_bonds_since_the_reactants": "I73–Br81 formed"}, {"state": "saddle 1", "is": "a saddle", "energy_eV": 0.05, "lengths_Å": {"Si49–Br81": 4.42, "Si49–Si52": 3.02}, "angles_deg": {"Si52–Si49–Br81": 95}, "imaginary_wavenumber_per_cm": 167, "bonded_neighbours_Å": {"Si49": "Si48 2.31, Si41 2.31, I73 2.51", "Si52": "Si43 2.34, Si44 2.34, I76 2.50, I73 2.69", "Br81": "I73 2.89"}, "loewdin_charges_e": {"Si49": 0.1, "Si52": 0.13, "Br81": -0.49, "mean of all atoms": 0.04}, "moments_muB": {"cell": 1.0, "Si49": 0.39}, "gap_eV": {"r²SCAN+rVV10": 0.62, "HSE06-D3(BJ)": 0.87}, "dipole_e_Å": -0.73, "other_bonds_since_the_reactants": "Si52–I73 and I73–Br81 formed"}, {"state": "intermediate 1", "is": "a minimum", "energy_eV": -0.22, "lengths_Å": {"Si49–Br81": 3.99, "Si49–Si52": 3.79}, "bonded_neighbours_Å": {"Si49": "Si48 2.35, Si41 2.35, I73 2.57", "Si52": "Si43 2.33, Si44 2.33, I76 2.45, I73 2.61", "Br81": "I73 3.00"}, "loewdin_charges_e": {"Si49": 0.1, "Si52": 0.16, "Br81": -0.55, "mean of all atoms": 0.04}, "moments_muB": {"cell": 1.0, "Si49": 0.39, "I78": 0.21}, "gap_eV": {"r²SCAN+rVV10": 0.65, "HSE06-D3(BJ)": 0.94}, "dipole_e_Å": -0.76, "other_bonds_since_the_reactants": "Si52–I73 and I73–Br81 formed"}, {"state": "saddle 2", "is": "a saddle", "energy_eV": 0.32, "lengths_Å": {"Si49–Br81": 2.59, "Si49–Si52": 4.12}, "angles_deg": {"Si52–Si49–Br81": 106}, "imaginary_wavenumber_per_cm": 22, "bonded_neighbours_Å": {"Si49": "Si48 2.40, Si41 2.47, Br81 2.59, I73 2.59", "Si52": "Si44 2.29, Si43 2.33, I76 2.43, I73 2.48", "Br81": "Si49 2.59, I73 3.07"}, "loewdin_charges_e": {"Si49": 0.19, "Si52": 0.22, "Br81": -0.34, "mean of all atoms": 0.04}, "moments_muB": {"cell": 1.0, "Si49": 0.33, "Br81": 0.19, "Si41": 0.12}, "gap_eV": {"r²SCAN+rVV10": 0.67, "HSE06-D3(BJ)": 0.97}, "dipole_e_Å": -0.34, "other_bonds_since_the_reactants": "Si52–I73 and I73–Br81 formed"}, {"state": "the path's end", "is": "a minimum", "energy_eV": 0.23, "lengths_Å": {"Si49–Br81": 2.33, "Si49–Si52": 4.03}, "bonded_neighbours_Å": {"Si49": "Si48 2.32, Si41 2.41, Br81 2.33, I73 2.62", "Si52": "Si44 2.30, Si43 2.34, I76 2.42, I73 2.52", "Br81": "Si49 2.33"}, "loewdin_charges_e": {"Si49": 0.22, "Si52": 0.26, "Br81": -0.22, "mean of all atoms": 0.04}, "moments_muB": {"cell": 1.0, "Si49": 0.27, "Br81": 0.14, "Si41": 0.13}, "gap_eV": {"r²SCAN+rVV10": 0.34, "HSE06-D3(BJ)": 0.6}, "dipole_e_Å": -0.2, "other_bonds_since_the_reactants": "Si52–I73 formed"}]}, "structures": {"about": "Positions in Å of the reacting groups and the atoms that hold them, with the vacuum along +z. The minima and saddles are r²SCAN+rVV10's. The slab is periodic in its plane, so two bonded atoms may be printed a cell apart.", "the path's start": "Si41 4.13 6.71 13.72; Si43 3.97 1.40 13.71; Si44 6.76 4.18 13.71; Si48 1.44 4.02 13.72; Si49 3.28 4.87 14.94; Si52 5.00 3.16 14.84; I73 3.22 4.93 17.46; I76 5.96 2.19 16.88; Br81 1.97 6.13 19.74", "saddle 1": "Si41 4.18 6.80 13.66; Si43 3.97 1.44 13.73; Si44 6.71 4.18 13.73; Si48 1.36 3.97 13.66; Si49 2.95 5.20 14.79; Si52 5.09 3.07 14.99; I73 3.81 4.35 16.98; I76 6.50 1.65 16.48; Br81 2.47 5.68 19.16", "saddle 2": "Si41 4.02 6.68 13.80; Si43 4.01 1.38 13.62; Si44 6.82 4.20 13.59; Si48 1.38 4.07 13.89; Si49 2.47 5.60 15.38; Si52 5.44 2.81 14.78; I73 4.18 4.04 16.53; I76 6.85 1.71 16.42; Br81 1.69 5.28 17.83", "the path's end": "Si41 4.07 6.71 13.67; Si43 4.00 1.40 13.64; Si44 6.78 4.23 13.64; Si48 1.35 3.98 13.74; Si49 2.39 5.61 15.01; Si52 5.36 2.88 14.84; I73 4.02 4.23 16.52; I76 6.89 1.98 16.48; Br81 0.86 5.47 16.76"}, "notes_on_the_results": {"doubts": ["The layer is crowded, with a I of the reacting atom 3.75 Å from another atom's, and the energies include that strain or its relief.", "In the lowest product the total moment doesn't fit the number of electrons, since levels are partly filled over the k-points. That is no true spin state of one reacting site.", "In the path's end I73 bridges Si49 and Si52, which the equation doesn't show."]}, "run_times": ["r²SCAN+rVV10 relaxation, with the learned potential PET-MAD choosing the steps, 13 runs (80 to 81 atoms): 39 to 1,194 s each on 16 vCPUs (AMD EPYC, AMD EPYC 9755, Intel Xeon, Intel Xeon 6975P-C, Intel Xeon Platinum 8259CL).", "r²SCAN+rVV10 single point, with a search for lower electronic states, 21 runs (80 to 81 atoms): 71 to 481 s each on 16 vCPUs (AMD EPYC, AMD EPYC 9755, Intel Xeon).", "search for the step's paths with the learned potential PET-MAD and D3(BJ), 2 runs (81 atoms): 3,811 to 3,816 s each on 16 vCPUs (AMD EPYC).", "starts for a second search with the learned potential PET-MAD and D3(BJ), 2 runs (81 atoms): 124 to 134 s each on 8 vCPUs (AMD EPYC, Intel Xeon).", "searches for saddles and their ends with a learned potential, and not DFT, 2 runs (81 atoms): 24 to 79 s each on one shared H100.", "single points on a second search's paths with the learned potential PET-MAD and D3(BJ), 2 runs (81 atoms): 29 to 35 s each on 4 vCPUs (AMD EPYC, Intel Xeon).", "r²SCAN+rVV10 relaxation of a molecule in the DFT code, with the learned potential PET-MAD choosing the steps (1 atoms): 67 s on 8 vCPUs (AMD EPYC).", "r²SCAN+rVV10 single point of a molecule in the DFT code, with a search for lower electronic states (1 atoms): 63 s on 8 vCPUs (AMD EPYC).", "r²SCAN+rVV10 search for saddles and their ends in the DFT code, with the learned potential PET-MAD choosing the steps, 4 runs (81 atoms): 3,333 to 20,518 s each on 16 vCPUs (AMD EPYC, Intel Xeon).", "search for the lowest product with the learned potential PET-MAD and D3(BJ) (81 atoms): 144 s on 16 vCPUs (Intel Xeon).", "first guesses at the step's saddles with the learned potential PET-MAD and D3(BJ) (81 atoms): 166 s on 16 vCPUs (AMD EPYC).", "relaxations with a learned potential, and not DFT (81 atoms): 27 s on one shared H100.", "checks of the proposed structures with the learned potential PET-MAD and D3(BJ) (81 atoms): 16 s on 8 vCPUs (AMD EPYC).", "rev-vdW-DF2 single point of a molecule in the DFT code, with a search for lower electronic states (1 atoms): 55 s on 8 vCPUs (AMD EPYC).", "RPBE single point of a molecule in the DFT code, with a search for lower electronic states (1 atoms): 26 s on 8 vCPUs (AMD EPYC).", "HSE06-D3(BJ) single point of a molecule in the DFT code, with a search for lower electronic states (1 atoms): 24 s on 8 vCPUs (AMD EPYC).", "rev-vdW-DF2 single point, with a search for lower electronic states, 3 runs (80 to 81 atoms): 39 to 108 s each on 16 vCPUs (AMD EPYC, Intel Xeon).", "RPBE single point, with a search for lower electronic states, 3 runs (80 to 81 atoms): 28 to 148 s each on 16 vCPUs (AMD EPYC, Intel Xeon).", "HSE06-D3(BJ) single point, with a search for lower electronic states, 3 runs (80 to 81 atoms): 15 to 29 s each on one H100.", "rev-vdW-DF2 single points on 3 structures in the DFT code, with a search for lower electronic states (81 atoms): 327 s on 16 vCPUs (AMD EPYC).", "RPBE single points on 3 structures in the DFT code, with a search for lower electronic states (81 atoms): 211 s on 16 vCPUs (AMD EPYC).", "HSE06-D3(BJ) single points on 3 structures in the DFT code, with a search for lower electronic states (81 atoms): 68 s on one H100.", "r²SCAN+rVV10 force constants by finite differences in the DFT code, 9 runs (80 to 81 atoms): 1,014 to 2,108 s each on 16 vCPUs (AMD EPYC 9755, Intel Xeon, Intel Xeon 6975P-C).", "r²SCAN+rVV10 force constants by finite differences in the DFT code (1 atoms): 67 s on 8 vCPUs (AMD EPYC).", "rev-vdW-DF2 single points on 4 structures in the DFT code, with a search for lower electronic states (81 atoms): 349 s on 16 vCPUs (AMD EPYC).", "RPBE single points on 4 structures in the DFT code, with a search for lower electronic states (81 atoms): 347 s on 16 vCPUs (Intel Xeon).", "HSE06-D3(BJ) single points on 4 structures in the DFT code, with a search for lower electronic states (81 atoms): 84 s on one H100.", "search for open lines to the bond with the learned potential PET-MAD and D3(BJ) (81 atoms): 340 s on 16 vCPUs (AMD EPYC).", "r²SCAN+rVV10 search for a direct attack in the DFT code, with the learned potential PET-MAD choosing the steps, 7 runs (81 atoms): 1,344 to 5,730 s each on 16 vCPUs (AMD EPYC, Intel Xeon).", "search for an intact product with the learned potential PET-MAD and D3(BJ) (81 atoms): 453 s on 16 vCPUs (AMD EPYC).", "single points of a molecule or a capped cluster in HSE06-D3(BJ), ωB97M-V, r²SCAN+rVV10, in a triple-zeta basis, in the DFT code, 6 runs (1 to 24 atoms): 3 to 177 s each on 8 vCPUs (AMD EPYC, AMD EPYC 9755)."]}